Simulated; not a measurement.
{"material": "amorphous Si₀.₈Zn₀.₂O₁.₈ on monolayer WSe₂", "family": "amorphous insulators on monolayer channels", "design": {"channel": "WSe2", "host": "Si", "guest": "Zn", "share": 0.2, "nitrogen": 0}, "what": "one periodic stack of amorphous Si₀.₈Zn₀.₂O₁.₈ and monolayer WSe₂, with two interfaces", "formula": "W12Zn10H8O94Se24Si40", "method": "A stack is periodic, with one perfect trigonal prismatic sheet of 12 formula units between the two faces of a film of the insulator. The film was melted and quenched alone by the learned potential PET-MAD, with every mass set to 25 u, and four hydrogens on each face, which extra anions balance (two H₂O in an oxide). Restraints kept it within 21 Å, the anions apart, and each hydrogen on an anion near its face. That potential, with D3's dispersion, laid the sheet on the film and set the stack's height. Then r²SCAN+rVV10 relaxed its atoms for up to about eight steps at Γ, and r²SCAN at one other k-point lined up the sheet and the film's middle by the potentials at their atoms. The insulator's edges are medians over 6 cells of the glass alone, which PET-MAD quenched and r²SCAN relaxed. They are from PBE0 with 1/ε∞ of exact exchange, in one snapshot of PET-MAD's zero-point and 300 K vibrations. The sheet is cut from the 2H crystal, as r²SCAN+rVV10 relaxes that. Its edges are the free sheet's in HSE06, each moved as spin–orbit coupling moves r²SCAN's. The code is our DFT code, but for the crystal, the spin–orbit shifts and the glass's ε∞, which are VASP's.", "check_against_measurements": {"summary": "This method failed its check, against 20 barriers for holes by photoemission on MoS₂ and WS₂ of one or more layers. A change of insulator was 1.31 eV off (root mean square), where 0.5 was allowed and predicting no change gives 1.28. The values were 1.0 eV off, and the worst, one each of TiO₂ and ZnO, 2.5 eV. Three changes of channel on silica were 0.95 eV off, against 0.57. Six conduction edges by internal photoemission were from 0.4 eV too low to 1.4 eV too high. These figures are from before hydrogen was tethered to the anions in the melt. The channel's gap, which the barrier for electrons subtracts, is unchecked, as are the density, the permittivity and the bonds.", "properties": {}}, "caveats": ["The barriers rest on the dipoles of the film's faces, which the potential and the assumed amount of hydrogen set, and the standard errors leave that out. The potential feels no long-range field, and nothing keeps a film unpolarised. So a stack's barriers are for the film's middle, between faces whose own can differ by 2 eV. An insulator that is grown on a sheet may meet it quite differently, and its screening of the sheet's gap isn't included.", "A stack has a gap if r²SCAN gives it over 0.3 eV at its one k-point. The others are averaged in, and the mean is unsound if they are the majority.", "By our own rule, a cell is partly crystallised if its cations' strongest Bragg peak is over half a perfect crystal's. Glassy ones have 0.15 to 0.4 of it, and some lie between.", "The hybrid's gaps of these glasses can miss those of real films by about 2 eV either way. Silica's is 9.9 eV against a measured 8.9 (Afanas'ev and Stesmans, 2000).", "The quick quench leaves defects in some films, such as molecules of water, or silicon with under four anions."], "against_photoemission": "This very pair wasn't compared. In the check's SiO₂ on multilayer WSe₂, the insulator's conduction edge over the channel's valence edge is 0.41 eV below one group's measured value. This design may miss by another amount.", "this_stack": {"electron_barrier_ev": 1.948, "hole_barrier_ev": 4.57, "r2scan_gap_at_one_k_point_ev": 2.283}, "mean_of_all_stacks": {"electron_barrier_ev": 1.628, "hole_barrier_ev": 4.891, "percent_with_a_gap": 100.0}, "partly_crystallised": false, "strongest_bragg_peak_of_the_cations": 0.177, "closest_pair_across_without_hydrogen": {"atoms": "Se–O", "angstrom": 2.94}, "hydrogens_on_no_anion": 0, "oxygens_with_two_or_more_hydrogens": 0, "silicons_with_under_four_anions": 0, "quench_ps": 14.1, "structure_from_learned_potential": {"lattice_angstrom": [[11.424, 0.0, 0.0], [-5.712, 9.894, 0.0], [0.0, 0.0, 28.703]], "sites_fractional": [["W", 0.1866, 0.6726, 0.0545], ["Se", 0.8537, 0.3389, 0.997], ["Se", 0.8528, 0.3392, 0.113], ["W", 0.353, 0.0055, 0.0544], ["Se", 0.0185, 0.6719, 0.9972], ["Se", 0.0196, 0.672, 0.1126], ["W", 0.1864, 0.1717, 0.0548], ["Se", 0.8529, 0.8387, 0.9968], ["Se", 0.8522, 0.8381, 0.1128], ["W", 0.3543, 0.5051, 0.0548], ["Se", 0.0196, 0.1718, 0.9973], ["Se", 0.0197, 0.1722, 0.1131], ["W", 0.5198, 0.839, 0.0546], ["Se", 0.1872, 0.504, 0.9978], ["Se", 0.1879, 0.5069, 0.1119], ["W", 0.5188, 0.3382, 0.0544], ["Se", 0.1855, 0.0049, 0.9966], ["Se", 0.1863, 0.005, 0.1127], ["W", 0.6857, 0.672, 0.0545], ["Se", 0.3525, 0.3381, 0.9965], ["Se", 0.353, 0.3382, 0.1129], ["W", 0.8525, 0.005, 0.0551], ["Se", 0.5196, 0.672, 0.9964], ["Se", 0.5198, 0.6725, 0.1128], ["W", 0.6863, 0.1721, 0.0549], ["Se", 0.353, 0.8385, 0.9964], ["Se", 0.3531, 0.8393, 0.1122], ["W", 0.8522, 0.5051, 0.0549], ["Se", 0.5203, 0.172, 0.9965], ["Se", 0.5193, 0.1721, 0.1126], ["W", 0.0191, 0.8386, 0.0548], ["Se", 0.6862, 0.5051, 0.9965], ["Se", 0.6848, 0.5051, 0.112], ["W", 0.0195, 0.3384, 0.0552], ["Se", 0.6869, 0.0058, 0.9969], ["Se", 0.6857, 0.0054, 0.113], ["O", 0.9167, 0.5668, 0.6106], ["Zn", 0.5381, 0.7335, 0.4913], ["O", 0.8986, 0.45, 0.5308], ["O", 0.4192, 0.5367, 0.2949], ["Si", 0.8633, 0.0531, 0.4996], ["O", 0.8346, 0.7866, 0.3259], ["O", 0.818, 0.1658, 0.4932], ["O", 0.7562, 0.7605, 0.4164], ["Si", 0.9067, 0.4371, 0.5874], ["O", 0.3104, 0.081, 0.7743], ["O", 0.3662, 0.6689, 0.3626], ["O", 0.1911, 0.2909, 0.74], ["O", 0.7261, 0.9008, 0.5107], ["Zn", 0.1105, 0.9111, 0.4061], ["O", 0.766, 0.4279, 0.8501], ["O", 0.6072, 0.3448, 0.6646], ["Si", 0.5149, 0.8685, 0.5859], ["Si", 0.8037, 0.226, 0.4434], ["O", 0.8904, 0.7599, 0.6787], ["Si", 0.24, 0.2668, 0.6894], ["O", 0.8595, 0.6535, 0.7651], ["Zn", 0.675, 0.9945, 0.2531], ["O", 0.7728, 0.7741, 0.5808], ["O", 0.4663, 0.9386, 0.372], ["Zn", 0.9049, 0.5372, 0.8091], ["Si", 0.8918, 0.8651, 0.2698], ["O", 0.4332, 0.7796, 0.283], ["O", 0.262, 0.2463, 0.8231], ["O", 0.0586, 0.9558, 0.2746], ["O", 0.6744, 0.1101, 0.4165], ["O", 0.5325, 0.3713, 0.2729], ["O", 0.5441, 0.8668, 0.8039], ["Si", 0.6566, 0.8235, 0.8215], ["O", 0.1064, 0.5653, 0.9091], ["O", 0.3318, 0.0615, 0.5179], ["Si", 0.1439, 0.5846, 0.2376], ["O", 0.6325, 0.5587, 0.7138], ["O", 0.0552, 0.7552, 0.3176], ["Si", 0.1592, 0.9097, 0.3017], ["Zn", 0.8282, 0.6674, 0.621], ["O", 0.1961, 0.5678, 0.2893], ["O", 0.3203, 0.9889, 0.609], ["O", 0.1646, 0.3032, 0.6489], ["Si", 0.149, 0.2589, 0.7936], ["Si", 0.186, 0.5298, 0.7934], ["O", 0.0122, 0.6018, 0.2316], ["Si", 0.0133, 0.484, 0.7174], ["O", 0.6475, 0.2699, 0.7771], ["Si", 0.3755, 0.8533, 0.2477], ["O", 0.5629, 0.1016, 0.6496], ["Si", 0.7712, 0.8488, 0.3699], ["O", 0.2626, 0.0358, 0.8641], ["Si", 0.0212, 0.2983, 0.6376], ["Si", 0.1615, 0.6846, 0.8707], ["O", 0.023, 0.3929, 0.5941], ["O", 0.6543, 0.4157, 0.5142], ["O", 0.8683, 0.737, 0.2374], ["O", 0.4123, 0.3476, 0.3517], ["O", 0.4793, 0.7311, 0.5592], ["O", 0.5234, 0.5563, 0.5109], ["Si", 0.4051, 0.9692, 0.651], ["O", 0.5116, 0.9679, 0.2245], ["O", 0.5152, 0.215, 0.5798], ["O", 0.9009, 0.4018, 0.7593], ["O", 0.2175, 0.1131, 0.6927], ["Si", 0.9807, 0.1399, 0.4046], ["O", 0.1307, 0.3816, 0.8145], ["O", 0.0034, 0.1259, 0.8009], ["Si", 0.8712, 0.5948, 0.2443], ["O", 0.0928, 0.7754, 0.8774], ["O", 0.3983, 0.3727, 0.6821], ["Zn", 0.6059, 0.2583, 0.2894], ["O", 0.3419, 0.6167, 0.806], ["O", 0.6049, 0.5427, 0.6241], ["O", 0.2651, 0.2933, 0.2712], ["O", 0.8063, 0.185, 0.8133], ["O", 0.7154, 0.1777, 0.2757], ["O", 0.77, 0.5538, 0.3739], ["Zn", 0.5849, 0.3876, 0.3777], ["O", 0.7523, 0.4756, 0.2136], ["O", 0.2149, 0.0021, 0.348], ["O", 0.2148, 0.071, 0.4386], ["Si", 0.3526, 0.6308, 0.3079], ["O", 0.1088, 0.4451, 0.2108], ["O", 0.2824, 0.9134, 0.2716], ["O", 0.9276, 0.248, 0.4104], ["Zn", 0.7458, 0.1012, 0.6626], ["O", 0.3325, 0.9589, 0.6996], ["Si", 0.6158, 0.252, 0.6242], ["Si", 0.3532, 0.1352, 0.4678], ["O", 0.4908, 0.9736, 0.5538], ["O", 0.5683, 0.2134, 0.3571], ["Si", 0.5459, 0.4428, 0.4859], ["O", 0.0961, 0.8703, 0.7385], ["O", 0.9586, 0.7424, 0.3957], ["O", 0.9366, 0.1819, 0.8856], ["O", 0.6776, 0.9415, 0.5997], ["Si", 0.8828, 0.112, 0.8348], ["O", 0.9081, 0.1443, 0.6367], ["O", 0.9227, 0.0491, 0.5514], ["Si", 0.4879, 0.8086, 0.3854], ["O", 0.612, 0.4797, 0.7984], ["Si", 0.803, 0.46, 0.493], ["O", 0.618, 0.5044, 0.4352], ["O", 0.4942, 0.7953, 0.4396], ["O", 0.8087, 0.9383, 0.2587], ["Si", 0.4321, 0.7473, 0.8379], ["Si", 0.9009, 0.6721, 0.341], ["O", 0.7905, 0.3593, 0.4501], ["O", 0.8562, 0.61, 0.4701], ["O", 0.8834, 0.0055, 0.3723], ["O", 0.7414, 0.1404, 0.7248], ["O", 0.627, 0.832, 0.3576], ["O", 0.766, 0.3004, 0.6067], ["O", 0.4118, 0.2971, 0.4755], ["O", 0.4332, 0.848, 0.6355], ["O", 0.9858, 0.3754, 0.6792], ["Si", 0.5576, 0.4557, 0.6709], ["Zn", 0.5662, 0.6236, 0.5753], ["Si", 0.5373, 0.0909, 0.3937], ["Si", 0.6313, 0.3568, 0.8192], ["O", 0.1624, 0.5337, 0.7391], ["O", 0.6872, 0.7373, 0.784], ["Si", 0.9664, 0.7322, 0.7183], ["O", 0.5504, 0.7277, 0.8637], ["O", 0.8397, 0.5566, 0.2987], ["O", 0.4582, 0.112, 0.4369], ["O", 0.7901, 0.9496, 0.8415], ["O", 0.0121, 0.6209, 0.7072], ["Zn", 0.2586, 0.1808, 0.3724], ["O", 0.3269, 0.7721, 0.8687], ["Si", 0.4134, 0.0597, 0.5629], ["Si", 0.7887, 0.6358, 0.4238], ["O", 0.1062, 0.6019, 0.8199], ["O", 0.2667, 0.7248, 0.2153], ["Si", 0.7818, 0.9128, 0.5674], ["Si", 0.6942, 0.6077, 0.7647], ["O", 0.4866, 0.2493, 0.8426], ["Si", 0.236, 0.007, 0.7256], ["Si", 0.412, 0.3881, 0.2968], ["O", 0.1238, 0.2199, 0.3826], ["Si", 0.3335, 0.1548, 0.8242], ["O", 0.9584, 0.0659, 0.4564], ["Si", 0.7687, 0.2388, 0.766], ["H", 0.8008, 0.2282, 0.2915], ["H", 0.1482, 0.3965, 0.2253], ["H", 0.6625, 0.4493, 0.226], ["H", 0.2339, 0.2, 0.2642], ["H", 0.0561, 0.4725, 0.899], ["H", 0.3105, 0.0593, 0.8933], ["H", 0.9573, 0.1345, 0.909], ["H", 0.1458, 0.8718, 0.869]]}, "structure_after_r2scan": {"lattice_angstrom": [[11.424, 0.0, 0.0], [-5.712, 9.894, 0.0], [0.0, 0.0, 28.703]], "sites_fractional": [["W", 0.2765, 0.7609, 0.0498], ["Se", 0.9409, 0.4251, 0.9918], ["Se", 0.9412, 0.4275, 0.1076], ["W", 0.4433, 0.0935, 0.0497], ["Se", 0.1103, 0.7614, 0.9915], ["Se", 0.1088, 0.7601, 0.1078], ["W", 0.2766, 0.2611, 0.0499], ["Se", 0.9429, 0.9281, 0.9909], ["Se", 0.9428, 0.9269, 0.1078], ["W", 0.4446, 0.5939, 0.0502], ["Se", 0.1097, 0.2613, 0.992], ["Se", 0.1094, 0.2608, 0.108], ["W", 0.6085, 0.9263, 0.05], ["Se", 0.2791, 0.594, 0.9926], ["Se", 0.2773, 0.5946, 0.1078], ["W", 0.6098, 0.4269, 0.0497], ["Se", 0.2767, 0.0943, 0.9917], ["Se", 0.2759, 0.0933, 0.1077], ["W", 0.7766, 0.7611, 0.0493], ["Se", 0.4433, 0.4274, 0.9917], ["Se", 0.4436, 0.4266, 0.1084], ["W", 0.9424, 0.0935, 0.0499], ["Se", 0.6092, 0.7604, 0.9915], ["Se", 0.6109, 0.7609, 0.1083], ["W", 0.7747, 0.2597, 0.0499], ["Se", 0.4428, 0.9267, 0.9913], ["Se", 0.442, 0.9267, 0.1082], ["W", 0.9427, 0.5941, 0.0492], ["Se", 0.6091, 0.2602, 0.9913], ["Se", 0.6088, 0.26, 0.1082], ["W", 0.1089, 0.927, 0.0495], ["Se", 0.7758, 0.5937, 0.991], ["Se", 0.777, 0.5949, 0.1074], ["W", 0.1092, 0.4276, 0.05], ["Se", 0.7745, 0.0926, 0.9919], ["Se", 0.7755, 0.0934, 0.1082], ["O", 0.8934, 0.541, 0.611], ["Zn", 0.5076, 0.706, 0.4926], ["O", 0.8719, 0.4195, 0.5319], ["O", 0.3929, 0.511, 0.2906], ["Si", 0.8315, 0.0261, 0.502], ["O", 0.8105, 0.7624, 0.3277], ["O", 0.786, 0.1384, 0.4955], ["O", 0.7294, 0.7322, 0.4179], ["Si", 0.8838, 0.4103, 0.5884], ["O", 0.2837, 0.0518, 0.7785], ["O", 0.3415, 0.6419, 0.3589], ["O", 0.1707, 0.2747, 0.7391], ["O", 0.6952, 0.8735, 0.5134], ["Zn", 0.083, 0.8923, 0.4095], ["O", 0.7475, 0.4022, 0.8525], ["O", 0.5892, 0.3218, 0.6674], ["Si", 0.4903, 0.8411, 0.5891], ["Si", 0.7711, 0.1958, 0.4449], ["O", 0.8675, 0.7349, 0.6795], ["Si", 0.2192, 0.2429, 0.69], ["O", 0.8367, 0.6276, 0.766], ["Zn", 0.6604, 0.9833, 0.2581], ["O", 0.7497, 0.7476, 0.5817], ["O", 0.4376, 0.9085, 0.3725], ["Zn", 0.8838, 0.5146, 0.8112], ["Si", 0.8686, 0.8452, 0.2722], ["O", 0.4164, 0.7609, 0.2809], ["O", 0.2588, 0.2422, 0.8203], ["O", 0.035, 0.9325, 0.2778], ["O", 0.6388, 0.0798, 0.4196], ["O", 0.5111, 0.3467, 0.2741], ["O", 0.5331, 0.8521, 0.7989], ["Si", 0.6388, 0.8055, 0.821], ["O", 0.1244, 0.5859, 0.9095], ["O", 0.3147, 0.0397, 0.5211], ["Si", 0.1309, 0.5856, 0.232], ["O", 0.6091, 0.5335, 0.7156], ["O", 0.0345, 0.7326, 0.321], ["Si", 0.1356, 0.8877, 0.3053], ["Zn", 0.8051, 0.6409, 0.6221], ["O", 0.1782, 0.552, 0.2823], ["O", 0.3009, 0.9679, 0.6126], ["O", 0.1429, 0.2747, 0.6485], ["Si", 0.1367, 0.2452, 0.7934], ["Si", 0.1676, 0.5139, 0.7947], ["O", 0.9952, 0.5967, 0.2303], ["Si", 0.9939, 0.4616, 0.7187], ["O", 0.6303, 0.2411, 0.7804], ["Si", 0.3612, 0.8476, 0.2507], ["O", 0.5428, 0.0771, 0.6532], ["Si", 0.7466, 0.8226, 0.3717], ["O", 0.2259, 0.0268, 0.8678], ["Si", 0.0002, 0.2731, 0.6388], ["Si", 0.15, 0.6873, 0.8668], ["O", 0.0009, 0.3673, 0.5953], ["O", 0.6297, 0.3918, 0.5163], ["O", 0.8427, 0.7194, 0.2387], ["O", 0.4022, 0.3448, 0.3555], ["O", 0.4554, 0.7045, 0.5617], ["O", 0.4983, 0.5303, 0.5118], ["Si", 0.3842, 0.9455, 0.6544], ["O", 0.4999, 0.9725, 0.2332], ["O", 0.4968, 0.1917, 0.5832], ["O", 0.8822, 0.3797, 0.7607], ["O", 0.1973, 0.09, 0.696], ["Si", 0.9533, 0.1121, 0.4076], ["O", 0.1149, 0.3651, 0.8147], ["O", 0.9956, 0.1078, 0.8017], ["Si", 0.85, 0.5795, 0.2439], ["O", 0.0642, 0.7627, 0.8676], ["O", 0.3774, 0.3477, 0.682], ["Zn", 0.5833, 0.2321, 0.2901], ["O", 0.3233, 0.6059, 0.8068], ["O", 0.5849, 0.5175, 0.6253], ["O", 0.2423, 0.244, 0.2883], ["O", 0.7997, 0.168, 0.8162], ["O", 0.7049, 0.1657, 0.2817], ["O", 0.7496, 0.5273, 0.3751], ["Zn", 0.565, 0.3591, 0.3805], ["O", 0.7337, 0.4602, 0.2126], ["O", 0.1872, 0.9814, 0.3517], ["O", 0.1715, 0.034, 0.4492], ["Si", 0.331, 0.6101, 0.3036], ["O", 0.1009, 0.461, 0.1975], ["O", 0.2646, 0.8988, 0.2774], ["O", 0.8941, 0.2161, 0.4118], ["Zn", 0.7248, 0.0738, 0.6658], ["O", 0.3125, 0.9363, 0.7032], ["Si", 0.5966, 0.2271, 0.6275], ["Si", 0.3195, 0.1054, 0.4701], ["O", 0.4686, 0.948, 0.5573], ["O", 0.5387, 0.1841, 0.3583], ["Si", 0.5207, 0.416, 0.4868], ["O", 0.0729, 0.8446, 0.7397], ["O", 0.9333, 0.72, 0.3976], ["O", 0.9309, 0.1537, 0.8872], ["O", 0.6526, 0.9124, 0.6033], ["Si", 0.8743, 0.0906, 0.836], ["O", 0.8861, 0.1193, 0.6387], ["O", 0.8932, 0.0233, 0.5534], ["Si", 0.4598, 0.7782, 0.3849], ["O", 0.5927, 0.4505, 0.7999], ["Si", 0.7769, 0.433, 0.4944], ["O", 0.5976, 0.4782, 0.4368], ["O", 0.4612, 0.7583, 0.4391], ["O", 0.7869, 0.9206, 0.263], ["Si", 0.4161, 0.7445, 0.8348], ["Si", 0.8782, 0.6486, 0.3422], ["O", 0.7596, 0.3303, 0.4515], ["O", 0.8342, 0.5835, 0.4716], ["O", 0.8605, 0.979, 0.3743], ["O", 0.7293, 0.1174, 0.7279], ["O", 0.6031, 0.807, 0.3589], ["O", 0.7463, 0.2749, 0.6096], ["O", 0.3878, 0.2702, 0.4765], ["O", 0.4095, 0.8225, 0.6388], ["O", 0.9702, 0.3528, 0.6809], ["Si", 0.5372, 0.4312, 0.6723], ["Zn", 0.5445, 0.5961, 0.5758], ["Si", 0.503, 0.0598, 0.3947], ["Si", 0.6121, 0.3286, 0.822], ["O", 0.1442, 0.5172, 0.7403], ["O", 0.6629, 0.7079, 0.7865], ["Si", 0.9431, 0.707, 0.7194], ["O", 0.529, 0.7235, 0.8638], ["O", 0.8192, 0.5384, 0.2984], ["O", 0.4161, 0.0763, 0.4362], ["O", 0.7769, 0.9281, 0.8394], ["O", 0.9881, 0.5957, 0.7073], ["Zn", 0.2249, 0.1678, 0.3569], ["O", 0.3129, 0.7846, 0.8594], ["Si", 0.3936, 0.0369, 0.566], ["Si", 0.7684, 0.6113, 0.425], ["O", 0.0846, 0.5825, 0.8207], ["O", 0.2543, 0.732, 0.2144], ["Si", 0.7551, 0.8853, 0.5695], ["Si", 0.6712, 0.58, 0.7667], ["O", 0.4668, 0.2208, 0.8448], ["Si", 0.2138, 0.9825, 0.7289], ["Si", 0.3995, 0.3717, 0.3], ["O", 0.1003, 0.1941, 0.3888], ["Si", 0.3125, 0.1361, 0.8267], ["O", 0.924, 0.0359, 0.4589], ["Si", 0.755, 0.2158, 0.7691], ["H", 0.782, 0.212, 0.3018], ["H", 0.1516, 0.4162, 0.2033], ["H", 0.6433, 0.4285, 0.2248], ["H", 0.2268, 0.1819, 0.2631], ["H", 0.0509, 0.4936, 0.9079], ["H", 0.2563, 0.0549, 0.8994], ["H", 0.9522, 0.1025, 0.9087], ["H", 0.1133, 0.8617, 0.8653]]}, "definitions": "The barrier for holes is the channel's valence edge less the insulator's, and that for electrons is the insulator's conduction edge less the channel's. By our own rule, the glass's valence edge passes over one filled level for every 20 anions, which in oxides usually puts it 0.2 to 0.7 eV under the highest, and with nitrogen can put it further. Its conduction edge passes over up to as many empty levels that are spread over fewer than ten atoms.", "run_times": ["r²SCAN and HSE06 on the channel in our DFT code, 2 runs (3 to 12 atoms): 24 to 45 s each on 16 vCPUs (AMD EPYC, Intel Xeon).", "melt, quench and vibrations of the glass with PET-MAD, 6 runs (112 atoms): 1,899 to 2,480 s each on 4 vCPUs (AMD EPYC).", "r²SCAN relaxation of the glass in our DFT code, 6 runs (112 atoms): 128 to 332 s each on 16 vCPUs (AMD EPYC).", "levels of the glass in our DFT code, once with HSE06 and twice with dielectric-dependent PBE0, 6 runs (112 atoms): 210 to 525 s each on 16 vCPUs (AMD EPYC, Intel Xeon).", "melt and quench of the film with PET-MAD, 16 runs (152 atoms): 908 to 1,952 s each on 4 vCPUs (AMD EPYC, Intel Xeon).", "relaxation of the sheet on the film with PET-MAD and D3, 16 runs (188 atoms): 293 to 1,693 s each on 4 vCPUs (AMD EPYC, Intel Xeon).", "r²SCAN+rVV10 relaxation of the stack in our DFT code, 16 runs (188 atoms): 81 to 198 s each on 16 vCPUs (AMD EPYC, Intel Xeon)."]}